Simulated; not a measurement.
{"formula": "Ca5Al2Sb6", "space_group": "Pbam", "property": "effective masses", "method": {"name": "r²SCAN+rVV10 without spin–orbit coupling or phonons, as the bare bands' conductivity masses, averaged over each edge's carriers at 300 K", "program": "The DFT code and BoltzTraP2 26.3.1", "known_error": "In our tests against HSE06 with spin–orbit coupling, r²SCAN's mean masses were 8% off for the electrons of 12 semiconductors and 13% off for the holes of nine, which were mostly too light."}, "notes": ["A carrier's mass is the harmonic mean over directions.", "The distance to the next band is the least at one k-point, among the states within 0.1 eV of the edge.", "Spin–orbit coupling on its heavy atoms can change the masses markedly.", "Spin–orbit coupling splits a degenerate valence top, and can make the holes' density-of-states mass lighter.", "Coordinates of k are in the reciprocal axes of the conventional cell."], "caution": "The crystal's structure or ground state is in some doubt; see the notes after the results.", "values": {"electron_mass_mₑ": 0.38, "electron_masses_by_direction_mₑ": {"along b": 0.25, "along c": 0.28, "along a": 4.1}, "electron_density_of_states_mass_mₑ": 0.84, "effective_density_of_conduction_states_at_300_K_per_cm3": 1.9e+19, "conduction_bottom_at": "near k = (0, 0.46, 0)", "distance_to_the_next_conduction_band_eV": 0.0, "hole_mass_mₑ": 0.44, "hole_masses_by_direction_mₑ": {"along c": 0.17, "along b": 1.2, "along a": 5.9}, "hole_density_of_states_mass_mₑ": 1.5, "effective_density_of_valence_states_at_300_K_per_cm3": 4.6e+19, "valence_top_at": "near k = (0, 0.46, 0)", "distance_to_the_next_valence_band_eV": 0.0}, "structure": {"cell": {"a": 12.033, "b": 14.018, "c": 4.456}, "sites": [["Ca", "2a", 0, 0, 0], ["Ca", "4g", 0.0922, 0.2477, 0], ["Ca", "4g", 0.1742, 0.513, 0], ["Al", "4h", 0.169, 0.7117, 0.5], ["Sb", "4g", 0.1612, 0.8212, 0], ["Sb", "4h", 0.0241, 0.4002, 0.5], ["Sb", "4h", 0.1562, 0.0939, 0.5]], "relaxed_in": "r²SCAN+rVV10", "starting_structure": "a calculated one from the Materials Project"}, "ground_state": {"method": "r²SCAN+rVV10", "program": "dft", "energy_above_hull_meV_per_atom": 0, "magnetic_order": "none"}, "notes_on_the_results": {"notes": ["Two bands meet at the valence top.", "The remaining notes are on the crystal's structure and ground state.", "The ground state's band edges weren't searched for again with spin–orbit coupling, so its gap with that may be too wide.", "In r²SCAN+rVV10, a gap as narrow as this crystal's is often half the real one, or less."]}, "run_times": {"this_property": ["r²SCAN+rVV10 single point with band energies, 7 runs (26 atoms, 40 k-points): from 14 s (bands at 1 k-point) to 96 s (bands at 320 k-points) on 16 vCPUs (AMD EPYC), summing to 5.8 min.", "BoltzTraP2, band interpolation and Boltzmann transport (26 atoms, 8 bands, 528 irreducible k-points): 7 s on 4 vCPUs (AMD EPYC).", "Together these used 94 vCPU-minutes."]}}